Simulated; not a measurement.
{"what": "the Si 2p and O 1s XPS lines at a defect", "defect": "a dangling bond on Si, backed by three Si", "place": "0.7 Å into the Si from interface 4, the lower (001) face of Si under SiO₂", "stack": "Al₂O₃/SiO₂ on Si(001)", "series": ["XPS lines: the dangling bonds of one stack, in a stack of Al₂O₃/SiO₂ on Si(001)"], "model": "The clean cell has 283 atoms and is 10.9 × 10.9 Å in the plane. It repeats 16 Å of Si, 5 Å of amorphous SiO₂, 10 Å of amorphous Al₂O₃ and 5 Å of amorphous SiO₂, with no vacuum. The cell is a periodic stack of 16 Å of Si(001), at its own r²SCAN lattice in the plane, and 10 Å of amorphous Al₂O₃, of about 3.2 g/cm³, with 5 Å of amorphous SiO₂ between them on each side. The channel's two faces have 24 Si–O and 4 Si–H bonds, and 2 Si–Si between their own atoms. The film has just enough oxygen to close every shell. The learned potentials NEP89 and PET-MAD melted the film and cooled it over about 160 ps, with restraints that kept the faces' chosen bonds, the layers and a small dipole, and kept it from crystallising. It was chosen from several such quenches for a clean gap and a weak field in the channel, in r²SCAN. r²SCAN made and undid 12 defects in it, to let it settle, and relaxed its atoms and its period. A real interface has many local structures, and this is only one model.", "method": "XPS binding energies by ΔSCF in VASP 6.6.1, with plane waves to 420 eV and PAW potentials, in the screened hybrid HSE06, the meta-GGA r²SCAN and the GGA PBEsol, each self-consistent. A binding energy is the total energy with one core electron taken from one atom, less the ground state's, with the atoms held. The valence electrons relax about the hole. The hole is spherical and has no spin, and the other core electrons are frozen, so there are no multiplets, spin–orbit splittings, satellites or widths. The structures were relaxed beforehand in our DFT code's HSE06. The runs have the one k-point (¼, ¼, ¼). The electron leaves the cell, and the hole's periodic images are removed by this study's own solution of Komsa and Pasquarello's model, with the layers' calculated optical permittivities. That leaves a lone hole at its nearest interface, with the thick layer on each side going on for ever, and with any layer of under 8.5 Å between them as it is. No layer has free carriers. The defect has the lowest form that a search found near its site, from starts that were built by rule or proposed by learned potentials. It's named as it was built, and its bonds show what it became. Only a few of the added and near atoms have a hole. Most near ones were picked for a bond to an added atom or for the largest change of their potential in our DFT code, so they aren't typical. Each charge has the spin that a search for lower electronic states found in our DFT code, and keeps it with the hole. Of the charges that stayed at the defect, those given are up to three that HSE06 has lowest as the Fermi level crosses the gap of Si, with the one at its top, and the neutral one of a bare O vacancy. None under −4 was tried, and those over +4 only for some impurities and added protons. The defect's own images are removed by that model too, with static permittivities, and its cell is lined up with the clean stack at the far atoms. The PAW files are Al_GW, H, O and Si_GW. VASP's warning from BRMIX comes once, as a charged cell's run starts from neutral atoms' densities, and is harmless there. Where mixing didn't settle, a run went on by direct minimisation, and any error from FEXCP is that first try's.", "known_errors": "Against measurements, this study's HSE06 values (r²SCAN's at metals) were off on average by 0.32 eV (28.4%) in 55 shifts of atoms at interfaces or defects (with the right sign in 50 of the 51 of 0.3 eV or more), 0.33 eV (12.1%) in 16 shifts between layers (with the right sign in 16 of the 16 of 0.3 eV or more) and 0.42 eV (42% of a typical shift of 1 eV) in 38 lines counted from another element's or from a metal's Fermi level. Our marks are 25% with nine right signs in ten for each of the first two groups, and 0.5 eV for the third. By those, the first misses. Without GeO₂'s values, whose miss led us to change Ge's PAW file, the first group was 0.29 eV (26.6%) off, and the first misses. 49 more measured values have no calculated one. A measured peak's assignment to a bonding is itself often inferred, and some were measured on another shell, as Ga's and Ge's 3d. Of the shifts in the first two groups, Si's 36 were 0.20 eV (10.8%) off; O's 12 were 0.50 eV (32.1%) off. As a test of the frozen core, HSE06's shifts between gas molecules were set against all-electron ΔSCF in PySCF: Si 2p was, on average over 5 shifts, 0.26 eV (12%) too large; O 1s was, on average over 15 shifts, 0.02 eV (1%) off. In r²SCAN, a cell of twice the area moved six shifts in three clean stacks by up to 0.04 eV (4% of a shift of 1 eV), and a 4 × 4 mesh of k-points by up to 0.01. A shift between two layers includes this model's interface dipole. Its error can only be judged from the band offsets, which have the functional's own error too. In our DFT code's HSE06 its barrier for holes from Si into amorphous SiO₂, as a mean over its interfaces, is 0.74 eV (17%) under the median of 4 laboratories' measurements. Over this study's defects the size checks average 0.02, 0.03 and 0.07 eV at charges 0, ±1 and ±2 (about 9, 3 and 6% of the initial-state changes), though far-reaching forms have none. At ±3 and ±4, where few have one, the correction for the defect's images averages 0.4 eV (25%). No higher charge has one, so those are the least sure. ", "notes": ["An unpaired electron splits the lines of the atoms that it lies on, and the values are of the mean.", "A hole and its periodic images can pull an empty level under the filled ones, and the lowest state then has electrons in that level, which sudden photoemission need not put there. Where that happened or was likely, or the run didn't settle, the value is instead that of the state which direct minimisation reaches from the ground state's orbitals, with no empty bands, of which VASP warns. That is so in r²SCAN and PBEsol for O211 in the clean stack, and in PBEsol for O226 in the clean stack.", "No value is given where it wasn't run, as r²SCAN's hole had drawn electrons into an empty level. That is so in HSE06 for Si2 in charge 0.", "No value is given where the hole pulls an empty level under the filled ones, and draws electrons into it, which sudden photoemission need not do. That is so in r²SCAN and PBEsol for Si2 in charge 0."], "conventions": "A shift is positive where the binding energy is higher, and counts from a layer's mean line in the clean stack: Si 2p from that of the Si and O 1s from that of the amorphous SiO₂ between interfaces 1 and 2. A mean line is that of the layer's regular inner atoms, with their mean initial state and the mean screening of up to three of them. A shift's initial-state part is that of the core's Kohn–Sham level in the ground state, and its final-state part is the rest, which comes from how the hole is screened. Each binding energy is calculated as a difference from the same line in a gas, and put on an absolute scale by the measured Si 2p at 107.3 eV in SiH₄ (as given in Ozaki, arXiv:1607.05544, 2016) and O 1s at 539.9 eV in H₂O (as given in Huang, J. Chem. Theory Comput., 20, 7990, 2024). A shift uses no measured value. The valence edge of Si is its bulk's, at the layer's middle in the clean stack, in each functional's own bands, and a crystal's includes spin–orbit coupling. Its distance from this cell's last filled level is our DFT code's, with r²SCAN's for PBEsol. A measurement from the Fermi level is higher by that level's height over the edge. An IAO charge is an atom's charge in our DFT code's intrinsic atomic orbitals, in HSE06, without the hole. Atoms keep their numbers in the clean stack. A depth counts from the plane that divides two layers, which an interface's own atoms can lie on either side of. Interface 1 is the upper (001) face of Si under SiO₂. Interface 2 is the first interface of SiO₂ with Al₂O₃. Interface 3 is the second interface of SiO₂ with Al₂O₃. Interface 4 is the lower (001) face of Si under SiO₂. Added atoms follow the last. A change is an atom's binding energy with the defect, less its own in the clean stack. Places in Å count from the defect's centre, with z across the layers. A size check is what a cell of twice the area, relaxed again, would add to a line's initial-state part, going by the potential at that atom in our DFT code's HSE06. The values don't include it.", "mean_lines_of_the_clean_stack": [{"line": "Si 2p", "layer": "Si", "inner_atoms": 61, "of_which_a_hole_counts_in_the_mean": 1, "shift_eV": "the zero", "Si 2p binding energy from the valence edge of Si, eV": {"HSE06": 99.16, "r²SCAN": 99.29, "PBEsol": 99.6}, "standard_deviation_of_their_initial_state_shifts_in_PBEsol_eV": 0.08, "slope_of_the_layer's_initial_state_shifts_along_z_in_PBEsol_eV_per_nm": 0.04, "part of the line that is screening by the other layers, in the continuum model, eV": 0.03}, {"line": "Si 2p", "layer": "amorphous SiO₂ between interfaces 1 and 2", "inner_atoms": 7, "of_which_a_hole_counts_in_the_mean": 3, "shift_eV": {"HSE06": 3.85, "r²SCAN": 3.94, "PBEsol": 3.55}, "Si 2p binding energy from the valence edge of Si, eV": {"HSE06": 103.02, "r²SCAN": 103.23, "PBEsol": 103.15}, "standard_deviation_of_their_initial_state_shifts_in_PBEsol_eV": 0.32, "slope_of_the_layer's_initial_state_shifts_along_z_in_PBEsol_eV_per_nm": 0.21, "part of the line that is screening by the other layers, in the continuum model, eV": -0.53}, {"line": "O 1s", "layer": "amorphous SiO₂ between interfaces 1 and 2", "inner_atoms": 14, "of_which_a_hole_counts_in_the_mean": 3, "shift_eV": "the zero", "O 1s binding energy from the valence edge of Si, eV": {"HSE06": 532.27, "r²SCAN": 532.56, "PBEsol": 532.7}, "standard_deviation_of_their_initial_state_shifts_in_PBEsol_eV": 0.19, "slope_of_the_layer's_initial_state_shifts_along_z_in_PBEsol_eV_per_nm": 0.21, "part of the line that is screening by the other layers, in the continuum model, eV": -0.49}, {"line": "O 1s", "layer": "amorphous Al₂O₃", "inner_atoms": 27, "of_which_a_hole_counts_in_the_mean": 3, "shift_eV": {"HSE06": -0.63, "r²SCAN": -0.63, "PBEsol": -0.6}, "O 1s binding energy from the valence edge of Si, eV": {"HSE06": 531.64, "r²SCAN": 531.94, "PBEsol": 532.1}, "standard_deviation_of_their_initial_state_shifts_in_PBEsol_eV": 0.4, "slope_of_the_layer's_initial_state_shifts_along_z_in_PBEsol_eV_per_nm": -0.15, "part of the line that is screening by the other layers, in the continuum model, eV": -0.06}, {"line": "Si 2p", "layer": "amorphous SiO₂ between interfaces 3 and 4", "inner_atoms": 6, "of_which_a_hole_counts_in_the_mean": 3, "shift_eV": {"HSE06": 3.67, "r²SCAN": 3.76, "PBEsol": 3.39}, "Si 2p binding energy from the valence edge of Si, eV": {"HSE06": 102.83, "r²SCAN": 103.06, "PBEsol": 102.99}, "standard_deviation_of_their_initial_state_shifts_in_PBEsol_eV": 0.39, "slope_of_the_layer's_initial_state_shifts_along_z_in_PBEsol_eV_per_nm": -0.55, "part of the line that is screening by the other layers, in the continuum model, eV": -0.54}, {"line": "O 1s", "layer": "amorphous SiO₂ between interfaces 3 and 4", "inner_atoms": 13, "of_which_a_hole_counts_in_the_mean": 3, "shift_eV": {"HSE06": -0.24, "r²SCAN": -0.24, "PBEsol": -0.21}, "O 1s binding energy from the valence edge of Si, eV": {"HSE06": 532.03, "r²SCAN": 532.32, "PBEsol": 532.48}, "standard_deviation_of_their_initial_state_shifts_in_PBEsol_eV": 0.26, "slope_of_the_layer's_initial_state_shifts_along_z_in_PBEsol_eV_per_nm": -0.55, "part of the line that is screening by the other layers, in the continuum model, eV": -0.61}], "the_same_atoms_in_the_clean_stack": [{"atom": "Si2", "place": "0.6 Å into the Si from interface 4", "bonds_angstrom": {"H112": 1.479, "Si13": 2.346, "Si12": 2.347, "Si1": 2.385}, "iao_charge": 0.07, "Si 2p shift, eV": {"HSE06": -0.05, "r²SCAN": -0.03, "PBEsol": -0.07}, "parts_of_PBEsol's_shift_eV": {"initial_state": -0.3, "final_state": 0.23}}, {"atom": "O111", "place": "0.8 Å into the amorphous SiO₂ from interface 4", "bonds_angstrom": {"Si280": 1.612, "Si1": 1.654}, "bond_angles_degrees": [138], "iao_charge": -0.89, "O 1s shift, eV": {"HSE06": -1.06, "r²SCAN": -1.06, "PBEsol": -1.01}, "parts_of_PBEsol's_shift_eV": {"initial_state": -0.21, "final_state": -0.8}}], "with_the_defect": [{"charge": "0", "net_spin_moment_mu_B": 1, "hirshfeld_spins_in_dft's_HSE06": {"Si2": 0.57}, "Fermi levels at which our DFT code's HSE06 has it lowest of the charges that stayed at the defect, in eV over the valence edge of Si where that layer comes nearest, in a gap of 1.13 eV": [0.0, 0.87], "place": "0.7 Å into the Si from interface 4", "atoms_with_a_hole": [{"atom": "Si2", "which": "0.0 Å from the defect's centre", "place": "0.7 Å into the Si from interface 4", "bonds_angstrom": {"Si13": 2.331, "Si12": 2.331, "Si1": 2.376}, "bond_angles_degrees": [105, 110, 113], "iao_charge": -0.04, "size_check_eV": -0.01}, {"atom": "O111", "which": "3.4 Å from the defect's centre", "place": "0.8 Å into the amorphous SiO₂ from interface 4", "bonds_angstrom": {"Si280": 1.612, "Si1": 1.652}, "bond_angles_degrees": [138], "iao_charge": -0.89, "O 1s shift, eV": {"HSE06": -1.07, "r²SCAN": -1.07, "PBEsol": -1.04}, "parts_of_PBEsol's_shift_eV": {"initial_state": -0.2, "final_state": -0.84}, "change_eV": {"HSE06": -0.01, "r²SCAN": -0.02, "PBEsol": -0.04}, "parts_of_PBEsol's_change_eV": {"initial_state": 0.0, "final_state": -0.04}, "size_check_eV": 0.0}], "near_atoms_angstrom": {"Si2": [0.0, 0.0, 0.0], "Si13": [1.86, -0.83, 1.13], "Si12": [-0.9, 1.89, 1.02], "Si1": [-1.59, -1.77, 0.02], "O111": [-1.71, -2.48, -1.47], "Si17": [-2.17, 0.58, 2.53], "Si18": [0.64, -2.1, 2.71], "O159": [1.15, 1.49, -3.17], "Si9": [-3.44, -0.84, 1.16], "Si10": [-0.72, -3.42, 1.41], "Si5": [3.03, -2.43, -0.16], "Si3": [-2.54, 3.01, -0.31], "O109": [1.88, -3.5, -0.62], "Si20": [0.52, 3.26, 2.34], "Si26": [-0.8, -0.74, 3.92], "O239": [3.35, 0.52, -2.27], "Si21": [3.24, 0.59, 2.4]}, "PBEsol's initial-state changes of the near atoms' lines, with no hole, eV": {"Si2 2p": 0.29, "Si13 2p": 0.07, "Si12 2p": 0.06, "Si1 2p": 0.05, "O111 1s": 0.0, "Si17 2p": 0.04, "Si18 2p": 0.04, "O159 1s": 0.02, "Si9 2p": 0.01, "Si10 2p": 0.01, "Si5 2p": 0.01, "Si3 2p": -0.01, "O109 1s": 0.01, "Si20 2p": 0.0, "Si26 2p": 0.0, "O239 1s": -0.01, "Si21 2p": 0.01}}, {"charge": "−1", "net_spin_moment_mu_B": 0, "Fermi levels at which our DFT code's HSE06 has it lowest of the charges that stayed at the defect, in eV over the valence edge of Si where that layer comes nearest, in a gap of 1.13 eV": [0.87, 1.13], "place": "0.3 Å into the Si from interface 4", "atoms_with_a_hole": [{"atom": "Si2", "which": "0.0 Å from the defect's centre", "place": "0.3 Å into the Si from interface 4", "bonds_angstrom": {"Si13": 2.366, "Si12": 2.366, "Si1": 2.384}, "bond_angles_degrees": [96, 101, 102], "iao_charge": -0.32, "Si 2p shift, eV": {"HSE06": -1.53, "r²SCAN": -1.48, "PBEsol": -1.28}, "parts_of_PBEsol's_shift_eV": {"initial_state": -1.21, "final_state": -0.07}, "change_eV": {"HSE06": -1.48, "r²SCAN": -1.45, "PBEsol": -1.21}, "parts_of_PBEsol's_change_eV": {"initial_state": -0.92, "final_state": -0.29}, "size_check_eV": -0.01}, {"atom": "O111", "which": "3.3 Å from the defect's centre", "place": "0.8 Å into the amorphous SiO₂ from interface 4", "bonds_angstrom": {"Si280": 1.601, "Si1": 1.674}, "bond_angles_degrees": [139], "iao_charge": -0.89, "O 1s shift, eV": {"HSE06": -1.6, "r²SCAN": -1.57, "PBEsol": -1.44}, "parts_of_PBEsol's_shift_eV": {"initial_state": -0.63, "final_state": -0.81}, "change_eV": {"HSE06": -0.54, "r²SCAN": -0.52, "PBEsol": -0.44}, "parts_of_PBEsol's_change_eV": {"initial_state": -0.42, "final_state": -0.02}, "size_check_eV": -0.04}], "near_atoms_angstrom": {"Si2": [0.0, 0.0, 0.0], "Si13": [1.67, -0.87, 1.43], "Si12": [-0.95, 1.71, 1.33], "Si1": [-1.57, -1.76, 0.35], "O111": [-1.8, -2.57, -1.1], "O159": [1.11, 1.46, -2.87], "Si17": [-2.26, 0.51, 2.88], "Si18": [0.57, -2.17, 3.05], "Si5": [2.91, -2.48, 0.22], "O239": [3.28, 0.44, -1.95], "Si3": [-2.59, 2.91, 0.08], "Si9": [-3.48, -0.92, 1.5], "Si10": [-0.8, -3.47, 1.76], "O109": [1.8, -3.59, -0.26], "O108": [-3.71, 1.78, -0.3], "Si20": [0.41, 3.14, 2.66], "Si179": [2.69, 1.71, -2.68]}, "PBEsol's initial-state changes of the near atoms' lines, with no hole, eV": {"Si2 2p": -0.92, "Si13 2p": -0.41, "Si12 2p": -0.45, "Si1 2p": -0.48, "O111 1s": -0.42, "O159 1s": -0.19, "Si17 2p": -0.39, "Si18 2p": -0.37, "Si5 2p": -0.35, "O239 1s": -0.24, "Si3 2p": -0.33, "Si9 2p": -0.35, "Si10 2p": -0.33, "O109 1s": -0.31, "O108 1s": -0.31, "Si20 2p": -0.29, "Si179 2p": -0.22}}], "agreement_of_the_functionals_on_the_changes": {"margin": 0.1, "all methods": {"on_each_atom's_sign": {"agree": 2, "disagree": 0, "too_close_to_tell": 1}, "on_each_pair's_order": {"agree": 3, "disagree": 0}}, "r²SCAN against HSE06": {"on_each_atom's_sign": {"agree": 2, "disagree": 0, "too_close_to_tell": 1}, "on_each_pair's_order": {"agree": 3, "disagree": 0}, "mean_difference": 0.0133, "mean_absolute_difference_as_percent_of_the_mean_size": 3.0, "mean_absolute_difference_in_changes_between_atoms_as_percent_of_their_mean_size": 2.7}, "PBEsol against HSE06": {"on_each_atom's_sign": {"agree": 2, "disagree": 0, "too_close_to_tell": 1}, "on_each_pair's_order": {"agree": 3, "disagree": 0}, "mean_difference": 0.113, "mean_absolute_difference_as_percent_of_the_mean_size": 19.7, "mean_absolute_difference_in_changes_between_atoms_as_percent_of_their_mean_size": 20.4}}, "median minutes for one hole on 32 CPUs, with each functional starting from the last one's orbitals": {"PBEsol": 4.5, "r²SCAN": 5.4, "HSE06": 26.0}, "run_times": ["single points of the ground state in VASP, in PBEsol, then r²SCAN, then HSE06, 3 runs (282 to 283 atoms): 3,208 to 3,860 s each on 32 vCPUs (AMD EPYC, Intel Xeon).", "single points with a core hole in VASP, in PBEsol, then r²SCAN, then HSE06, 21 runs (282 to 283 atoms): 1,588 to 4,590 s each on 32 vCPUs (AMD EPYC, Intel Xeon).", "single points with a core hole and no empty bands in VASP, from PBEsol's ground state, in PBEsol, then r²SCAN (283 atoms): 985 s on 32 vCPUs (AMD EPYC).", "single points with a core hole and no empty bands in VASP, from PBEsol's ground state, in PBEsol (283 atoms): 296 s on 32 vCPUs (AMD EPYC).", "single points with a core hole in VASP, in PBEsol, then r²SCAN (282 atoms): 1,615 s on 32 vCPUs (AMD EPYC)."]}